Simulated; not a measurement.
{"formula": "Pd3Pt3Cu2", "space_group": "Pmmm", "property": "orbital make-up of the electronic states", "method": {"name": "r²SCAN, with Löwdin's projections of the states", "program": "our DFT code", "known_error": "In our tests on 61 crystals, our DFT code and VASP agreed within 0.05 eV on a centre and 1 point on a share nine times in ten, but another choice of orbitals often changes a share by 10 to 60% of itself, and typically moves a centre by 0.1 eV, or by 0.3 for an early metal's d and 0.7 for a metal's p."}, "notes": ["Our DFT code projects the states on free atoms' orbitals, made orthogonal by Löwdin's method, and our own script averages over energy, so counts and shares are approximate.", "A shell's centre is the mean energy of the middle 80% of its filled states, over all its element's atoms, and its marks are the means around their 10% and 90% points. Its count includes its share of the bonds, so a formally empty shell has one too.", "Energies are from the Fermi level, and states are counted down to −12 eV. A shell may have gaps between its marks, so its centre is a mean and needn't be a level. Weight in a distant band can pull a mark far out, and the centre too.", "Densities of states are of both spins, and are converged to about 5%, except beside narrow peaks and in dips. Those at the Fermi level are averaged over about 0.1 eV, so beside a steep edge they take in its tail.", "The rest of the states lies in shells that aren't named, such as most elements' outer s, or in no orbital, as between the atoms. Most metals' empty p shells aren't projected on, so their neighbours' counts and shares take in part of that weight.", "These states are calculated without spin–orbit coupling, which would split Pt 5d."], "values": {"filled_shells": {"Pd 4d": {"electrons_per_atom": 9.3, "centre_eV": -2.95, "lower_mark_eV": -5.3, "upper_mark_eV": -0.8}, "Pt 5d": {"electrons_per_atom": 9.0, "centre_eV": -3.16, "lower_mark_eV": -5.5, "upper_mark_eV": -0.7}, "Cu 3d": {"electrons_per_atom": 9.7, "centre_eV": -2.25, "lower_mark_eV": -4.0, "upper_mark_eV": -0.9}}, "states_at_the_fermi_level_per_eV_per_atom": 0.89, "mean_states_per_eV_per_atom_in_ranges_from_the_fermi_level": {"−1.5 to 0 eV": 1.52, "−0.3 to 0 eV": 0.79, "0 to 0.3 eV": 0.89, "0 to 1.5 eV": 0.45}, "shares_at_the_fermi_level_percent": {"Pt 5d": 44, "Pd 4d": 40, "Cu 3d": 5, "the rest": 11}, "states_at_the_fermi_level_per_eV_per_atom_of_its_element": {"Pd 4d": 0.96, "Pt 5d": 1.04, "Cu 3d": 0.18}}, "structure": {"cell": {"a": 3.846, "b": 3.87, "c": 7.667}, "sites": [["Pd", "1a", 0, 0, 0], ["Pd", "1c", 0, 0, 0.5], ["Pd", "1f", 0.5, 0.5, 0], ["Pt", "1h", 0.5, 0.5, 0.5], ["Pt", "2r", 0, 0.5, 0.2498], ["Cu", "2s", 0.5, 0, 0.2495]], "relaxed_in": "r²SCAN", "starting_structure": "a calculated one from the Alexandria database"}, "ground_state": {"method": "r²SCAN", "program": "our DFT code", "energy_above_hull_meV_per_atom": 7, "magnetic_order": "none"}, "notes_on_the_results": {"notes": ["Within 1.5 eV of the Fermi level the density of states, per eV and atom and averaged over about 0.1 eV, is highest (2.41) at −0.85 eV. Within 1.5 eV of the Fermi level it is lowest (0.17) at the upper end of that range."]}, "run_times": {"this_property": ["Our DFT code, r²SCAN single point with density of states (8 atoms, 405 k-points, 2,601-point k-mesh for the density of states): 22 s on 16 vCPUs (AMD EPYC)."]}}